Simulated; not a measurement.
{"formula": "Ti3Te", "space_group": "I-4", "property": "magnetic moments under pressure", "method": {"name": "r²SCAN, from cells of slightly less and more volume with the shape and atoms relaxed, at 0 K", "program": "dft", "known_error": "In our tests of r²SCAN on three strongly magnetic metals, the net moment's fall with pressure was within 12% of the measured one in two of them, but three times too small in YFe₂, and in 29 crystals whose d ln m/d ln V was 1 or more, another meta-GGA found no magnetic order in half, and typically differed by a factor of two in the rest."}, "notes": ["The values leave out spin–orbit coupling."], "caution": "The crystal's structure or ground state is in some doubt; see the notes after the results.", "structure": {"cell": {"a": 10.48, "c": 5.353}, "sites": [["Ti", "8g", 0.0132, 0.1478, 0.235], ["Ti", "8g", 0.083, 0.5991, 0.0559], ["Ti", "8g", 0.1924, 0.7152, 0.4705], ["Te", "8g", 0.0238, 0.2147, 0.734]], "relaxed_in": "r²SCAN", "starting_structure": "a guess, made by putting other elements into another crystal's structure, and relaxing or resizing it with learned potentials"}, "values": {"log_moment_slope_with_log_volume": 4.72, "hydrostatic_bulk_modulus_GPa": 116}, "ground_state": {"method": "r²SCAN", "program": "dft", "energy_above_hull_meV_per_atom": 24, "magnetic_order": "ferromagnetic", "kind_of_order_is_decided_in_this_method": false}, "notes_on_the_results": {"notes": ["With 2% less and more volume (steps of 0.02 in ln V), and the shape and atoms relaxed, in the same magnetic order, the pressure changes by +2.43 and −2.23 GPa, which is a bulk modulus of 116 GPa. Each 1% of volume changes a by 0.32% and c by 0.36%.", "The integral of the spin density's size, which is 0.07 μB per atom, changes by −9.16% when squeezed and by +9.72% when stretched, so d ln m/d ln V is 4.72. The net moment changes by −0.010 and +0.009 μB per formula unit.", "The remaining notes are on the crystal's structure and ground state.", "The magnetic order is undecided, since the lowest states are too close to rank with confidence. DFT often gives a metal weak moments that the real one lacks, so this one's may not be real."]}, "run_times": {"this_property": ["r²SCAN relaxation in a fixed cell, 5 runs (16 atoms, 320 k-points, spin-polarised): from 2.1 min (3 steps) to 5.2 min (6 steps) on 16 vCPUs (AMD EPYC), summing to 17 min."]}}